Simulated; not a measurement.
{"series": "The resistivity of In in place of an atom in conductors for wiring (those whose own defects typically add over 60 µΩ·cm per at.%)", "what_changes": "the conductor, and the site in a compound", "about": "These values are gathered from the members' own records, and the series may have further members that aren't given here. A pair of members is compared in the methods that have both. The methods disagree on it if two put it in opposite orders, each by more than any stated margin, and it's otherwise too close to tell if one is within that margin. Signs are counted likewise. A percentage is null where the mean size is within the margin. Agreement between methods doesn't show that they're right.", "quantities": [{"quantity": "the added resistivity in the dilute limit, in µΩ·cm per at.%, as a mean over directions", "methods_and_checks": ["The cold residual resistivity of a lone relaxed defect, by plane-wave PAW DFT, with no spin–orbit coupling. This method passed its lab check on elemental metals. The main method differed from the measured residual resistivities of 67 solutes and vacancies, in 12 elemental metals, by 30% on average, where our limit for passing is 35%. The 6 vacancies were off by a factor of 1.6 on average (5 too high), and the 12 solutes in cobalt by a factor of 1.6 on average (11 too low). The worst was a magnetic solute, too low by a factor of 4.9 in r²SCAN, but within a quarter in three other functionals. The main method differed from 6 less certain values, among them Ru's only two, by a factor of 2.3 on average. We found no measurement for Rh, Ir or a compound."], "members": [{"member": "CoSi: In on the Co site", "note": "Its final runs have a smearing of 0.03 eV, in place of our usual 0.1, unless this note says otherwise. Defects add very much in this crystal, as they do in semimetals. The value is only the slope at vanishing concentration, with the pure, cold crystal's Fermi level. A whole at.% would shift and blur the bands, and may add far less, as it may at room temperature. The small cell's value is 82% higher, so the large one's may not have converged. Its r²SCAN energy of formation is about 0.6 eV lower than in the small cell, and so may not have converged. In r²SCAN, PBEsol, RPBE and LAK the program warns that the defect's disturbance fills the supercell.", "r²SCAN": 1610.0, "PBEsol": 1290.0, "RPBE": 1250.0, "LAK": 2060.0}, {"member": "CoSi: In on the Si site", "note": "Its final runs have a smearing of 0.03 eV, in place of our usual 0.1, unless this note says otherwise. Defects add very much in this crystal, as they do in semimetals. The value is only the slope at vanishing concentration, with the pure, cold crystal's Fermi level. A whole at.% would shift and blur the bands, and may add far less, as it may at room temperature.", "r²SCAN": 170.0, "PBEsol": 119.0, "RPBE": 127.0, "LAK": 265.0}, {"member": "MoSi2: In on the Mo site", "note": "Defects add very much in this crystal, as they do in semimetals. The value is only the slope at vanishing concentration, with the pure, cold crystal's Fermi level. A whole at.% would shift and blur the bands, and may add far less, as it may at room temperature. The small cell's value is 35% higher, so the large one's may not have converged. Its r²SCAN energy of formation is about 0.4 eV lower than in the small cell, and so may not have converged. In r²SCAN, PBEsol, RPBE and LAK the program warns that the defect's disturbance fills the supercell.", "r²SCAN": 251.0, "PBEsol": 218.0, "RPBE": 227.0, "LAK": 293.0}, {"member": "MoSi2: In on the Si site", "note": "Defects add very much in this crystal, as they do in semimetals. The value is only the slope at vanishing concentration, with the pure, cold crystal's Fermi level. A whole at.% would shift and blur the bands, and may add far less, as it may at room temperature. The small cell's value is 62% higher, so the large one's may not have converged. In r²SCAN, PBEsol, RPBE and LAK the program warns that the defect's disturbance fills the supercell.", "r²SCAN": 15.6, "PBEsol": 11.7, "RPBE": 13.0, "LAK": 21.9}], "agreement": {"margin": 0.1, "all methods": {"on_each_member's_sign": {"agree": 4, "disagree": 0}, "on_each_pair's_order": {"agree": 6, "disagree": 0}}, "PBEsol against r²SCAN": {"on_each_member's_sign": {"agree": 4, "disagree": 0}, "on_each_pair's_order": {"agree": 6, "disagree": 0}, "mean_difference": -102.0, "mean_absolute_difference_as_percent_of_the_mean_size": 19.9, "mean_absolute_difference_in_changes_between_members_as_percent_of_their_mean_size": 19.9}, "RPBE against r²SCAN": {"on_each_member's_sign": {"agree": 4, "disagree": 0}, "on_each_pair's_order": {"agree": 6, "disagree": 0}, "mean_difference": -107.0, "mean_absolute_difference_as_percent_of_the_mean_size": 21.0, "mean_absolute_difference_in_changes_between_members_as_percent_of_their_mean_size": 22.4}, "LAK against r²SCAN": {"on_each_member's_sign": {"agree": 4, "disagree": 0}, "on_each_pair's_order": {"agree": 6, "disagree": 0}, "mean_difference": 148.0, "mean_absolute_difference_as_percent_of_the_mean_size": 29.0, "mean_absolute_difference_in_changes_between_members_as_percent_of_their_mean_size": 28.5}}}]}